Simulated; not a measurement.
{"formula": "C14H10CdN12S2", "space_group": "P2_1/c", "property": "relaxed structure and formation energy", "method": {"name": "r²SCAN+rVV10", "program": "dft", "known_error": "On molecular and organic crystals with hydrogen in our tests, none with a Hubbard U, it put 14 formation energies 0.1 eV per atom below their measured enthalpies, and made volumes 5% too small, on average. Its competing phases and elements may have used any of our builds. Put on one zero, their energies agreed within 0.13 meV per atom in nine of ten, but about one magnetic run in fifty ended in another state."}, "notes": ["The hull is built from a list of measured and predicted phases of these elements, in the same method. Most of those were relaxed by a learned potential and then loosely by DFT, which in a few left the potential's cell as it was.", "The formation energy leaves out zero-point energy, which matters with so much hydrogen.", "An organic compound can lie far above the hull and still keep, since its bonds change only over high barriers.", "The groups are judged by their atoms' distances, and leave out bonds to metals.", "A label such as C1 counts that element's sites, in the structure's order.", "The formation energy is relative to hcp Cd, graphite, N₂ molecules, H₂ molecules and orthorhombic S₈.", "Our list of phases has no other structure of this formula, so none was compared.", "The gap in r²SCAN+rVV10 is typically 20 to 30% too narrow, by our tests."], "structure": {"cell": {"a": 12.452, "b": 10.724, "c": 6.929, "beta": 106.54}, "sites": [["Cd", "2a", 0, 0, 0], ["C", "4e", 0.0917, 0.2239, 0.3755], ["C", "4e", 0.1559, 0.7392, 0.0204], ["C", "4e", 0.2652, 0.7018, 0.0614], ["C", "4e", 0.3414, 0.1381, 0.8001], ["C", "4e", 0.3913, 0.2522, 0.8665], ["C", "4e", 0.4406, 0.6733, 0.6314], ["C", "4e", 0.49, 0.561, 0.7117], ["N", "4e", 0.0764, 0.1681, 0.8776], ["N", "4e", 0.1542, 0.6339, 0.5218], ["N", "4e", 0.2555, 0.5898, 0.5621], ["N", "4e", 0.3236, 0.6895, 0.5865], ["N", "4e", 0.401, 0.0438, 0.7571], ["N", "4e", 0.5016, 0.2304, 0.4035], ["H", "4e", 0.0805, 0.6844, 0.9915], ["H", "4e", 0.2529, 0.1227, 0.7791], ["H", "4e", 0.3065, 0.6121, 0.0837], ["H", "4e", 0.3415, 0.1693, 0.3903], ["H", "4e", 0.4414, 0.0135, 0.2506], ["S", "4e", 0.1147, 0.0741, 0.3775]], "relaxed_in": "r²SCAN+rVV10", "before_relaxation": {"source": "a measured one from the Crystallography Open Database", "space_group": "P2_1/c", "cell": {"a": 12.504, "b": 10.724, "c": 7.32, "beta": 106.48}, "sites": [["Cd", "2a", 0, 0, 0], ["C", "4e", 0.088, 0.2249, 0.3671], ["C", "4e", 0.1593, 0.7435, 0.0075], ["C", "4e", 0.2671, 0.7082, 0.0439], ["C", "4e", 0.3418, 0.129, 0.7884], ["C", "4e", 0.3899, 0.2384, 0.8678], ["C", "4e", 0.442, 0.6647, 0.6282], ["C", "4e", 0.4896, 0.5566, 0.7156], ["N", "4e", 0.073, 0.1701, 0.8793], ["N", "4e", 0.1556, 0.6307, 0.5222], ["N", "4e", 0.2566, 0.5854, 0.5669], ["N", "4e", 0.325, 0.6834, 0.5798], ["N", "4e", 0.4018, 0.0377, 0.744], ["N", "4e", 0.4998, 0.2423, 0.4121], ["H", "4e", 0.098, 0.6904, 0.9775], ["H", "4e", 0.2653, 0.1183, 0.765], ["H", "4e", 0.2951, 0.6278, 0.0441], ["H", "4e", 0.3445, 0.1987, 0.3917], ["H", "4e", 0.4446, 0.0041, 0.2468], ["S", "4e", 0.1119, 0.0753, 0.3567]]}}, "values": {"formation_energy_eV_per_atom": 0.113, "energy_above_hull_meV_per_atom": 304, "cohesive_energy_eV_per_atom": 4.92, "band_gap_eV": 2.35, "gap_is_direct": false, "least_direct_gap_eV": 2.38, "density_g_per_cm3": 1.96, "volume_Å3_per_atom": 11.37, "magnetic_order": "none", "covalent_groups_of_non_metals_per_formula_unit": {"CNS": 2, "C6H5N5": 2}, "dimensions_of_bonding": 2, "is_polar": false, "nearest_neighbours_Å": {"C–H": 1.08, "C–N": 1.17, "N–N": 1.3, "C–S": 1.63, "Cd–N": 2.31}, "neighbours": {"Cd": "4 N (2 at 2.31 and 2 at 2.37 Å) and 2 S at 2.72 Å [CdN₄S₂ octahedron, angles 85 to 95°]", "C1": "1 N at 1.17 Å and 1 S at 1.63 Å (N–C–S 179°)", "C2, C3, C4, C5 and C7": "1 H at 1.08 to 1.09 Å, 1 N at 1.32 to 1.36 Å and 1 C at 1.37 to 1.39 Å (N–C–C 104 to 122°)", "C6": "2 N at 1.32 and 1.41 Å and 1 C at 1.39 Å", "N1": "1 C at 1.17 Å and 1 Cd at 2.31 Å (C–N–Cd 149°)", "N2": "1 N at 1.30 Å, 1 C at 1.36 Å (N–N–C 110°) and 1 Cd at 2.37 Å", "N3": "2 N at 1.30 and 1.35 Å (106° apart)", "N4": "1 N at 1.35 Å and 2 C at 1.36 and 1.41 Å", "N5 and N6": "2 C at 1.32 to 1.34 Å (116 to 118° apart)", "H1, H2, H3, H4 and H5": "1 C at 1.08 to 1.09 Å", "S": "1 C at 1.63 Å and 1 Cd at 2.72 Å (C–S–Cd 104°)"}, "lowest_mixture_of_other_formulas": [{"formula": "C3H6N6", "space_group": "P2_1/c", "share_of_atoms": 0.538, "formation_energy_eV_per_atom": -0.23}, {"formula": "C", "share_of_atoms": 0.251}, {"formula": "N2", "space_group": "P4_2/mnm", "share_of_atoms": 0.082, "formation_energy_eV_per_atom": -0.047, "structure_is_from": "the Materials Project"}, {"formula": "(NH4)2S5", "space_group": "P2_1/c", "share_of_atoms": 0.077, "formation_energy_eV_per_atom": -0.3, "structure_is_from": "the Materials Project"}, {"formula": "CdS", "space_group": "P6_3mc", "share_of_atoms": 0.051, "formation_energy_eV_per_atom": -0.786, "structure_is_from": "the Materials Project"}], "energy_above_that_mixture_meV_per_atom": 304}, "measured": ["Measured at 298 K: a = 12.504 Å, b = 10.724 Å, c = 7.320 Å and β = 106.48° (Liu et al., Acta Crystallographica E, 2009; COD 2223311). The relaxed volume is 5.8% smaller. In the measured cell, the relaxed fractional coordinates put every atom but H within 0.16 Å of its measured place, and every H within 0.34 Å. A measured place of H is often rough, above all where it was found with X-rays, which hardly see H and put it too near the atom that it is bonded to. One C atom's nearest N in the measured crystal lies at 1.15 Å, and in the relaxed one those two lie 1.17 Å apart. Either the calculation or the measurement may be at fault, since published coordinates are often much less sure than the cell."], "notes_on_the_results": {"notes": ["DFT reaches this structure both by itself and after a learned potential has taken the relaxation's first steps. No distortion of lower symmetry was looked for, except any that an order of spins or orbitals brings, so the crystal may be unstable against one.", "Its volume ends 6% smaller than in the measured structure from which it began. The calculation leaves out thermal and zero-point expansion.", "The strongest bonds, judged by their lengths, form layers, and the shortest contact between those is N–H at 2.20 Å. Between atoms other than H it is C–N at 3.21 Å.", "No moments survive from a start with parallel spins.", "The band gap is indirect, from the zone-boundary point k = (0, 0.5, 0) to the zone-boundary point k = (0.5, 0, 0). The least direct gap lies at a point near k = (0.15, 0.08, −0.14). Here k is in the reciprocal axes of the conventional cell."]}, "run_times": {"relaxation_and_ground_state": ["The learned potential PET-MAD, first guess at the structure, which DFT may not use (78 atoms): 43 s on 4 vCPUs (AMD EPYC).", "r²SCAN+rVV10 single point, 2 runs (78 atoms, spin-polarised): 17 s (12 k-points) and 25 s (16 k-points) on 16 vCPUs (AMD EPYC).", "r²SCAN+rVV10 relaxation, 4 runs (78 atoms): from 16 s (16 k-points, 2 steps) to 55 s (12 k-points, 15 steps) on 16 vCPUs (AMD EPYC), summing to 2.2 min.", "r²SCAN+rVV10 single point with band energies, 3 runs (78 atoms, 16 k-points): from 21 s (bands at 23 k-points) to 46 s (bands at 56 k-points) on 16 vCPUs (AMD EPYC), summing to 91 s.", "Together these used 74 vCPU-minutes."]}}